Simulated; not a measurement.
{"formula": "Cd3Te2Se", "space_group": "Cc", "property": "point defect", "of": {"defect": "F on Te's site", "site": ["Te", "4a", 0.3844, 0.2533, 0.6368]}, "method": {"name": "r²SCAN+rVV10 supercell at one k-point, searched from several starting structures in PBEsol, corrected for its size, and set against HSE06's band edges", "program": "VASP 6.6.1, with our DFT code for the band edges and the permittivity, and pydefect 0.10.1 for the correction"}, "notes": ["F₂ is taken as no richer than at 1000 K and 1 bar, and all else is at 0 K.", "Only the nearest neighbours are listed, so longer bonds may be left out.", "The remaining notes are on the crystal's structure and ground state.", "Without spin–orbit coupling, a narrow gap in r²SCAN+rVV10 of a compound of Sb, Te, Hg or Tl can be too wide as well as too narrow.", "With spin–orbit coupling a gap in r²SCAN+rVV10 is usually too narrow, so it needn't be nearer the real one than the gap without."], "values": {"host_band_gap_eV": 1.47, "stable_charges": [1, -1], "transition_levels": [{"charges": "+1/-1", "above_valence_band_eV": 1.24, "below_conduction_band_eV": 0.23}], "formation_energy_with_fermi_level_at_valence_band_top_eV": {"+1": 0.38, "-1": 2.86}, "formation_energy_with_fermi_level_in_mid_gap_eV": 1.12, "growth_for_these_energies": {"favours_the_defect": "most", "chemical_potentials_from_elements_at_0_K_eV": {"F": -3.79, "Te": -1.03}, "in_equilibrium_with": ["the phases into which the crystal would decompose, in its place", "elemental Cd", "solid CdTe from the Materials Project", "solid CdF₂ from the Materials Project"]}}, "structure": {"cell": {"a": 7.808, "b": 13.531, "c": 7.801, "beta": 109.37}, "sites": [["Cd", "4a", 0, 0.0756, 0], ["Cd", "4a", 0.0038, 0.2404, 0.5182], ["Cd", "4a", 0.0236, 0.4164, 0.0196], ["Te", "4a", 0.3831, 0.0846, 0.1373], ["Te", "4a", 0.3844, 0.2533, 0.6368], ["Se", "4a", 0.3839, 0.42, 0.138]], "relaxed_in": "r²SCAN+rVV10", "starting_structure": "a calculated one from the Alexandria database"}, "ground_state": {"method": "r²SCAN+rVV10", "program": "our DFT code", "energy_above_hull_meV_per_atom": 7, "magnetic_order": "none"}, "notes_on_the_results": {"notes": ["Charges from +1 to −1 were calculated, in a supercell of 48 atoms whose images lie 11.9 Å apart. There, at one mean-value k-point, away from Γ, VASP relaxed 13 defect structures with PBEsol, and then, with r²SCAN+rVV10, the best at each charge that the defect held. A relaxation stops, often at its first step in the second functional, once it is predicted to gain under 4 meV more in the first or 8 meV in the second, and that gain is counted. One that runs out of steps may have up to 50 meV left. The size correction (after Kumagai and Oba) uses a static permittivity of 10.4. Of two sites it is on the one that is lowest at a charge of +1, by 0.02 eV in PBEsol. Its other charges were started only there, and on another site its levels may differ.", "Aligned by the mean electrostatic potential, HSE06's valence-band top lies 0.23 eV below r²SCAN+rVV10's, and its conduction-band bottom 0.20 eV above r²SCAN+rVV10's, whose gap is 1.04 eV with the supercell's settings. These values leave out spin–orbit coupling, which narrows the ground state's gap by 0.21 eV. Unless it is said below, a deep level stays put while those edges move, so its depth changes by that edge's shift.", "The level (+1/−1) takes more than one electron at once (negative U), and there the charge 0 lies 0.22 eV higher by a hydrogen-like estimate.", "At a charge of +1, it has 3 Cd at 2.35 to 2.44 Å, where Te had 4 Cd at 2.81 Å (of which 1 Cd is now 4.10 Å away), and lies 0.7 Å off the site. At a charge of −1, it has 3 Cd at 2.24 to 2.81 Å, where Te had 4 Cd at 2.81 Å (of which 1 Cd is now 3.10 Å away), and lies 1.2 Å off the site, and 2 Cd atoms have moved 0.8 to 1.0 Å towards the defect's site.", "These energies put the crystal 7 meV per atom above its competing phases of other formulas, which is within the functional's error, so it is taken as level with them, which narrows the chemical potentials' range or fixes them."], "on_the_method": {"known_error": "Twenty donors' levels were 0.15 eV from measured ones on average, but the seven deeper than 0.1 eV were 0.4 off and the worst 1.4; formation energies were 0.5 eV off for Schottky and Frenkel pairs, nearly all in halides, and a like calculation of neutral oxygen vacancies was 0.8 eV off."}}, "run_times": {"this_property": ["Our DFT code, r²SCAN single point, 2 runs (12 atoms): 49 s (3×3×3 k-mesh) and 52 s (108 k-points) on 4 vCPUs.", "Our DFT code, r²SCAN single point with band energies, 2 runs (12 atoms, 3×3×3 k-mesh): 15 s (bands at 5 k-points) and 65 s (bands at 80 k-points) on 4 vCPUs.", "Our DFT code, HSE06 single point (12 atoms, 36 k-points): 3.1 min on 16 vCPUs (AMD EPYC).", "Our DFT code, r²SCAN single point with band energies (12 atoms, 60 k-points, bands at 4 k-points): 60 s on 4 vCPUs (Intel Xeon Platinum 8259CL).", "Our DFT code, r²SCAN DFPT Γ-point phonons, permittivity and Born charges with their ground state (12 atoms, 4×4×4 k-mesh, 6×6×6 k-mesh for the density and further k-points of its own for the field's response): 17 s on one H100 GPU.", "pydefect, finite-size charge corrections, 11 runs: 2 to 3 s each on 4 vCPUs (Intel Xeon), summing to 23 s.", "Its runs, timed or not, include those on the perfect crystal, and any on an element, but not those behind its hull of competing phases."]}}